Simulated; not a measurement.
{"formula": "OsSi", "space_group": "P2_13", "property": "large polarons", "method": {"name": "r²SCAN, by Fröhlich's model and Feynman's solution of it, from the band masses, the Born charges and the vibrations at Γ", "program": "dft", "known_error": "In our tests on six simple semiconductors and halides, the electrons' coupling lay within 20% of the value that follows from measurements in five (listed by Devreese, arXiv:cond-mat/0004497) and was half of it in CuCl (whose measured phonon we took from memory), and holes, edges of d or f bands and compounds of Pb, Bi or Po weren't tested."}, "notes": ["Spin–orbit coupling is left out. Where an edge is made of the levels of Os, other than s levels, it can change that carrier's mass severalfold, and the other values change with the mass.", "Masses are in electron masses, at the polar phonons' energy from each band edge, and α is the Fröhlich coupling. The model leaves out short-range forces, which can trap a carrier whatever its α.", "Here k is in the reciprocal vectors of the cell that is given.", "The remaining notes are on the crystal's structure and ground state.", "In an intermetallic compound, boride, carbide or silicide of a transition metal, the gap in r²SCAN can be too wide as well as too narrow.", "With spin–orbit coupling a gap in r²SCAN is usually too narrow, so it needn't be nearer the real one than the gap without."], "caution": "Some of these results are doubtful; see the notes after them.", "structure": {"cell": {"a": 4.758}, "sites": [["Os", "4a", 0.1264, 0.1264, 0.1264], ["Si", "4a", 0.4145, 0.4145, 0.4145]], "relaxed_in": "r²SCAN", "starting_structure": "a measured one from the Crystallography Open Database"}, "values": {"electron_frohlich_coupling": 0.411, "electron_polaron_binding_meV": 21, "electron_polaron_mass_m_e": 1.9, "hole_frohlich_coupling": 0.289, "hole_polaron_binding_meV": 15, "hole_polaron_mass_m_e": 1.0, "mean_longitudinal_polar_phonon_meV": 50}, "ground_state": {"method": "r²SCAN", "program": "dft", "energy_above_hull_meV_per_atom": 0, "magnetic_order": "none"}, "notes_on_the_results": {"notes": ["ε∞ is 20.99 and ε₀ is 33.0, and 1/ε∞ − 1/ε₀, as a mean over directions, is 0.0174. The longitudinal polar modes that screen most lie between 45 and 63 meV.", "Electrons, at a point near k = (0.4, 0.04, 0): the conductivity mass is 1.8, and α uses ⟨√m⟩² = 2.1. Summed over the polar modes, α is 0.41, and with a mean phonon of 50 meV the length √(ħ/2mω) is 6.1 Å. The polaron is bound by 20.8 meV, and its mass is 1.9. With the band's anisotropy, the coupling is taken to add to the polaron's mass as α = 0.49 would in a round band. By direction and band, the masses run from about 0.82 to 3.7 or more, so one mass stands for them only roughly.", "Holes, at a point near k = (0.29, 0, 0): the conductivity mass is 1.0, and α uses ⟨√m⟩² = 1.0. Summed over the polar modes, α is 0.29, and with a mean phonon of 50 meV the length √(ħ/2mω) is 8.6 Å. The polaron is bound by 14.6 meV, and its mass is 1.0.", "With so narrow a calculated gap, ε∞ and a light band's mass can be far off, and the polarons' values with them.", "Spin–orbit coupling more than halves the gap in r²SCAN, so these values, which leave it out, may be far off."]}, "run_times": {"this_property": ["r²SCAN DFPT Γ-point phonons, permittivity and Born charges with their ground state (8 atoms, 432 k-points, further k-points of its own for the field's response): 28 s on 16 vCPUs (AMD EPYC).", "r²SCAN single point with band energies, 3 runs (8 atoms, 250 k-points): from 6 s (bands at 1 k-point) to 17 s (bands at 98 k-points) on 4 vCPUs (AMD EPYC), summing to 40 s.", "Together these used 10 vCPU-minutes."]}}